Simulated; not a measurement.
{"formula": "TlInI2", "space_group": "Amm2", "property": "relaxed structure and formation energy", "method": {"name": "r²SCAN+rVV10", "program": "our DFT code"}, "notes": ["A learned potential took the relaxation's first steps, and DFT finished it. No distortion of lower symmetry was looked for, except any that an order of spins or orbitals brings, so the crystal may be unstable against one.", "The values with spin–orbit coupling rest on a further run, with no atom moved. All the others leave it out. In our tests on six compounds, our DFT code and VASP differed by 0.01 eV per atom on average in the coupling's effect on the formation energy.", "The hull is built from a list of measured and predicted phases of these elements, in the same method. Most of those were relaxed by a learned potential and then loosely by DFT, which in a few left the potential's cell as it was.", "Without spin–orbit coupling, which lowers free atoms of Tl, Pb, Bi and Po, the cohesive energy is too high.", "A label such as I1 counts that element's sites, in the structure's order.", "The formation energy is relative to hcp Tl, fcc In and solid I₂.", "Without spin–orbit coupling, the gap in r²SCAN+rVV10 of a halide of Tl or Pb is typically about 10% too narrow.", "With spin–orbit coupling a gap in r²SCAN+rVV10 is usually too narrow, so it needn't be nearer the real one than the gap without."], "structure": {"cell": {"a": 4.897, "b": 4.741, "c": 12.842}, "sites": [["Tl", "2a", 0, 0, 0], ["In", "2b", 0.5, 0, 0.2032], ["I", "2a", 0, 0, 0.7331], ["I", "2b", 0.5, 0, 0.445]], "relaxed_in": "r²SCAN+rVV10", "before_relaxation": {"source": "a guess, made by putting other elements into another crystal's structure, and relaxing or resizing it with learned potentials", "space_group": "Amm2", "cell": {"a": 5.004, "b": 4.774, "c": 13.014}, "sites": [["Tl", "2a", 0, 0, 0], ["In", "2b", 0.5, 0, 0.2043], ["I", "2a", 0, 0, 0.7318], ["I", "2b", 0.5, 0, 0.4462]]}}, "values": {"formation_energy_eV_per_atom": -0.623, "energy_above_hull_meV_per_atom": 0, "cohesive_energy_eV_per_atom": 2.6, "band_gap_eV": 1.75, "gap_is_direct": true, "least_direct_gap_eV": 1.75, "density_g_per_cm3": 6.38, "volume_Å3_per_atom": 37.27, "magnetic_order": "none", "formation_energy_with_spin_orbit_eV_per_atom": -0.572, "band_gap_with_spin_orbit_eV": 1.34, "least_direct_gap_with_spin_orbit_eV": 1.34, "dimensions_of_bonding": 3, "is_polar": true, "nearest_neighbours_Å": {"In–I": 3.1, "Tl–I": 3.43}, "neighbours": {"Tl": "7 I (1 at 3.43, 4 at 3.48 and 2 at 3.82 Å) and 2 In at 3.58 Å", "In": "5 I (1 at 3.10 and 4 at 3.43 Å) and 2 Tl at 3.58 Å [2 more I at 4.08 Å]", "I1": "3 Tl (1 at 3.43 and 2 at 3.82 Å) and 4 In at 3.43 Å", "I2": "1 In at 3.10 Å and 4 Tl at 3.48 Å"}, "lowest_mixture_of_other_formulas": [{"formula": "InI", "space_group": "Cmcm", "share_of_atoms": 0.5, "formation_energy_eV_per_atom": -0.522, "structure_is_from": "the Materials Project"}, {"formula": "TlI", "space_group": "Cmcm", "share_of_atoms": 0.5, "formation_energy_eV_per_atom": -0.724, "structure_is_from": "the Materials Project"}], "energy_above_that_mixture_meV_per_atom": 0}, "notes_on_the_results": {"notes": ["Through its 7 I, Tl shares faces with 2 Tl, edges with 2 Tl and 6 In, and corners with 8 Tl and 4 In. Through its 5 I, In shares edges with 6 Tl and 4 In, and corners with 4 Tl and 4 In (In–I–In 167°).", "An estimate puts this formula's other structure higher. It rests on a stored DFT result in VASP's r²SCAN+rVV10, shifted by a fit to the scale of our DFT code's r²SCAN+rVV10. Only the shift depends on a structure that a learned potential relaxed. The nearest is in space group R-3m, and is estimated to lie about 40 meV per atom higher.", "The relaxed crystal is itself among the listed phases, one built by analogy with a form of TlInCl₂.", "No moments survive from a start with parallel spins.", "The band gap is direct, at a point near k = (0.36, 0, 1). Here k is in the reciprocal axes of the conventional cell."], "on_the_method": {"known_error": "On compounds with a large volume per atom in our tests, it missed measured formation enthalpies by 0.06 eV per atom and volumes by 1.7% on average. Its competing phases and elements may have used any of our builds. Put on one zero, their energies agreed within 0.13 meV per atom in nine of ten, but about one magnetic run in fifty ended in another state."}}, "run_times": {"relaxation_and_ground_state": ["The learned potential PET-MAD, first guess at the structure, which DFT may not use (4 atoms): 12 s on 4 vCPUs (Intel Xeon).", "Our DFT code, r²SCAN+rVV10 single point, 2 runs (4 atoms): 6 s (36 k-points) and 10 s (75 k-points, spin-polarised) on 4 vCPUs (Intel Xeon).", "Our DFT code, r²SCAN+rVV10 relaxation, 2 runs (4 atoms): 21 s (270 k-points, 4 steps) and 29 s (75 k-points, 7 steps) on 4 vCPUs (Intel Xeon).", "Our DFT code, r²SCAN+rVV10 single point with band energies, 2 runs (4 atoms, 75 k-points): 8 s (bands at 29 k-points) and 12 s (bands at 97 k-points) on 4 vCPUs.", "Our DFT code, r²SCAN+rVV10+SOC single point with band energies (4 atoms, 36 k-points, bands at 11 k-points): 11 s on 4 vCPUs (Intel Xeon).", "Our DFT code, r²SCAN+rVV10+SOC single point with band energies (4 atoms, 36 k-points, with a search for the band edges over many further k-points): 5 s on 16 vCPUs (AMD EPYC).", "Together these used 8.6 vCPU-minutes."]}}